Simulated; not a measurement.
{"formula": "C6H4ClIO2S", "space_group": "P2_1/c", "property": "orbital make-up of the electronic states", "method": {"name": "r²SCAN+rVV10, with Löwdin's projections of the states", "program": "our DFT code", "known_error": "In our tests on 61 crystals, our DFT code and VASP agreed within 0.05 eV on a centre and 1 point on a share nine times in ten, but another choice of orbitals often changes a share by 10 to 60% of itself, and typically moves a centre by 0.1 eV, or by 0.3 for an early metal's d and 0.7 for a metal's p."}, "notes": ["Our DFT code projects the states on free atoms' orbitals, made orthogonal by Löwdin's method, and our own script averages over energy, so counts and shares are approximate.", "A shell's centre is the mean energy of the middle 80% of its filled states, over all its element's atoms, and its marks are the means around their 10% and 90% points. Its count includes its share of the bonds, so a formally empty shell has one too.", "What a shell has below the lowest energy that is counted, as in the 2s bands of N, O and F, is left out, so its count can be short.", "Energies are from the valence-band top, and states are counted down to −12 eV. A shell may have gaps between its marks, so its centre is a mean and needn't be a level. Weight in a distant band can pull a mark far out, and the centre too.", "The shares of the highest filled and the lowest empty state are means over any states that are degenerate with them. Those within 0.3 eV can differ, since a flatter band nearby can outweigh that state.", "The rest of the states lies in shells that aren't named, such as most elements' outer s, or in no orbital, as between the atoms.", "These states are calculated without spin–orbit coupling, which would split I 5p.", "The remaining notes are on the crystal's structure and ground state.", "In a crystal of molecules, the gap in r²SCAN+rVV10 was typically 35 to 45% narrower than by G₀W₀ in our tests.", "With spin–orbit coupling a gap in r²SCAN+rVV10 is usually too narrow, so it needn't be nearer the real one than the gap without."], "caution": "The crystal's structure or ground state is in some doubt; see the notes after the results.", "structure": {"cell": {"a": 8.285, "b": 12.66, "c": 9.537, "beta": 124.58}, "sites": [["C", "4e", 0.0283, 0.0884, 0.1627], ["C", "4e", 0.0389, 0.5137, 0.7212], ["C", "4e", 0.1857, 0.1313, 0.1669], ["C", "4e", 0.2051, 0.5751, 0.7814], ["C", "4e", 0.3543, 0.0699, 0.2312], ["C", "4e", 0.3628, 0.5337, 0.7858], ["H", "4e", 0.0848, 0.045, 0.7818], ["H", "4e", 0.1036, 0.6348, 0.3881], ["H", "4e", 0.2127, 0.6551, 0.825], ["H", "4e", 0.4932, 0.5805, 0.8322], ["O", "4e", 0.2834, 0.5365, 0.1685], ["O", "4e", 0.3824, 0.721, 0.1659], ["S", "4e", 0.429, 0.6179, 0.2406], ["I", "4e", 0.1459, 0.2161, 0.5677], ["Cl", "4e", 0.4913, 0.1391, 0.0136]], "relaxed_in": "r²SCAN+rVV10", "starting_structure": "a measured one from the Crystallography Open Database"}, "values": {"filled_shells": {"C 2p": {"electrons_per_atom": 2.8, "centre_eV": -4.54, "lower_mark_eV": -9.4, "upper_mark_eV": -1.0}, "H 1s": {"electrons_per_atom": 0.7, "centre_eV": -5.53, "lower_mark_eV": -9.6, "upper_mark_eV": -2.9}, "O 2p": {"electrons_per_atom": 4.7, "centre_eV": -3.87, "lower_mark_eV": -7.2, "upper_mark_eV": -2.0}, "S 3p": {"electrons_per_atom": 1.6, "centre_eV": -7.21, "lower_mark_eV": -9.7, "upper_mark_eV": -5.0}, "I 5p": {"electrons_per_atom": 4.9, "centre_eV": -1.16, "lower_mark_eV": -4.2, "upper_mark_eV": -0.1}, "Cl 3p": {"electrons_per_atom": 5.2, "centre_eV": -2.86, "lower_mark_eV": -6.2, "upper_mark_eV": -1.6}}, "shares_within_0.3_eV_of_the_valence_band_top_percent": {"I 5p": 59, "C 2p": 37, "O 2p": 2, "Cl 3p": 1, "the rest": 1}, "shares_within_0.3_eV_of_the_conduction_band_bottom_percent": {"C 2p": 45, "S 3p": 15, "Cl 3p": 15, "O 2p": 10, "I 5p": 3, "the rest": 12}, "shares_of_the_highest_filled_state_percent": {"I 5p": 58, "C 2p": 39, "Cl 3p": 2, "the rest": 1}, "shares_of_the_lowest_empty_state_percent": {"C 2p": 52, "S 3p": 16, "Cl 3p": 11, "O 2p": 10, "I 5p": 1, "the rest": 10}}, "ground_state": {"method": "r²SCAN+rVV10", "program": "our DFT code", "energy_above_hull_meV_per_atom": 312, "magnetic_order": "none"}, "notes_on_the_results": {"notes": ["The remaining notes are on the crystal's structure and ground state.", "The ground state's band edges weren't searched for again with spin–orbit coupling, so its gap with that may be too wide."]}, "run_times": {"this_property": ["Our DFT code, r²SCAN+rVV10 single point with density of states (60 atoms, 48 k-points, 245-point k-mesh for the density of states): 1.7 min on 16 vCPUs (AMD EPYC)."]}}